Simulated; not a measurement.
{"formula": "Ca10(O2)(PO4)6", "space_group": "P-3", "property": "refractive index and optical absorption", "method": {"name": "r²SCAN by independent particles, moved to HSE06's gap, without excitons, local fields, phonons or spin–orbit coupling", "program": "dft", "known_error": "In our tests on 54 crystals with direct gaps over 1.2 eV, it missed the refractive index measured below the gap by 3% on average, while Abbe numbers were about a quarter too high, and absorption near the edge was often only half the measured."}, "notes": ["The remaining notes are on the crystal's structure and ground state.", "The gap in r²SCAN is typically 20 to 30% too narrow, by our tests."], "caution": "Some of these results are doubtful; see the notes after them.", "values": {"refractive_index_at_long_wavelengths": 1.66, "electronic_permittivity": 2.75, "refractive_index_at_589_nm": 1.67, "refractive_index_at_589_nm_by_polarisation": {"across c": 1.67, "along c": 1.68}, "birefringence_at_long_wavelengths": 0.015, "birefringence_at_589_nm": 0.015, "abbe_number": 75, "onset_of_direct_absorption_at_1_per_μm_eV": 6.82, "onset_above_band_gap_eV": 1.73, "onset_of_direct_absorption_at_10_per_μm_eV": 7.71, "direct_absorption_at_589_nm_per_μm": 0, "efficiency_of_an_ideal_solar_cell_0.5_μm_thick_by_direct_absorption_percent": 0.0}, "structure": {"cell": {"a": 9.35, "c": 6.839}, "sites": [["Ca", "2d", "1/3", "2/3", 0.0133], ["Ca", "2d", "1/3", "2/3", 0.5172], ["Ca", "6g", -0.0078, 0.2396, 0.2414], ["P", "6g", 0.0283, 0.6316, 0.2538], ["O", "2c", 0, 0, 0.1105], ["O", "6g", 0.0704, 0.7596, 0.4173], ["O", "6g", 0.0982, 0.7286, 0.0622], ["O", "6g", 0.1177, 0.5323, 0.287], ["O", "6g", 0.1596, 0.4832, 0.7569]], "relaxed_in": "r²SCAN", "starting_structure": "a guess, made by putting other elements into another crystal's structure, and relaxing or resizing it with learned potentials"}, "ground_state": {"method": "r²SCAN", "program": "dft", "energy_above_hull_meV_per_atom": 0, "magnetic_order": "none"}, "notes_on_the_results": {"notes": ["Every transition is moved up by 1.47 eV, which makes the least direct gap 5.10 eV, as in HSE06. That is also its band gap, to within 0.02 eV.", "The transition across r²SCAN's least direct gap, at A, is weak: its Kane energy 2|p|²/m is 0.06 eV, as a mean over polarisations (0.09 across c and 0.00 along c). That is summed over the 2 transitions within about 0.03 eV of the lowest. No transition at that point up to 3.0 eV higher has a mean Kane energy of 1 eV.", "Direct absorption that is under 1 per μm, but can still matter in a thick piece, begins at the least direct gap of 5.10 eV.", "Some polarisation reaches 1 per μm at 5.18 eV, but from 5.23 to 6.78 eV none does, and only at 7.13 eV do they all. By axis, it is first reached at 5.18 eV across c and 7.13 eV along c. In between, the strongest absorption falls back to 0.00 per μm, at 6.02 eV.", "Up to 12 eV, the mean ε₂, smoothed by 0.1 eV, has peaks of 0.31 at 7.7 eV and 4.0 at 10.5 eV.", "A weaker band lies below the main absorption, and the onset at 1 per μm may be either's.", "The onsets share the error of HSE06's gap. In our tests on crystals other than halides to which it gave 4 to 6 eV, HSE06 missed 14 measured band gaps by 0.4 eV on average, nearly always too narrow, and 28 edges of absorption by as much, either way."]}, "run_times": {"this_property": ["HSE06 single point with band energies (42 atoms, 12 k-points, bands at 2 k-points): 35 s on 16 vCPUs (AMD EPYC).", "r²SCAN single point with independent-particle optics (42 atoms, 36 k-points, 309 bands, k·p interpolation between the k-points): 45 s on 16 vCPUs (AMD EPYC).", "r²SCAN single point with independent-particle optics (42 atoms, 36 k-points, 1 k-point for the optics, 119 empty bands): 24 s on 16 vCPUs (AMD EPYC).", "Together these used 28 vCPU-minutes."]}}